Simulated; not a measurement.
{"material": "amorphous SiO₂/largely crystalline HfO₂ with an oxide layer of 75% Sc and 25% Mg", "family": "dipole layers between amorphous silica and largely crystalline hafnia", "design": {"dopant": "Mg", "codopant": "Sc", "share": 75}, "added_cations_1e14_per_cm2": {"Mg": 1.81, "Sc": 5.44}, "method": "Learned potentials made this structure. NEP89 quenched the two films, and PET-MAD relaxed them, and then, with every mass set to 25 u, melted the middle of the stack at 5000 K, held it at 3200 K for 4.5 ps, cooled it to 1400 K in 9 ps and then to 100 K, and relaxed it. r²SCAN at 500 eV (PAW, Γ point, dipole correction) then relaxed it for up to 12 steps, towards 0.12 eV/Å. Atoms tagged 0 stayed where the potentials put them, and those tagged 2 moved as one body. The undoped stacks' and crystalline oxides' values were calculated beforehand in the DFT code, with the same PAW files. A threshold shift is the vacuum step of a blank, which is the same stack with a layer of HfO₂, less this stack's.", "check_against_measurements": "This method missed its check: for six elements, differences between mean shifts were 0.32 V off, where 0.25 was allowed and predicting no change gives 0.44. That supports a large change's direction, and not its size. The other quantities are unchecked. Measured with Sc alone, in other stacks: −0.05 V for a whole film of its oxide, with fixed charge taken out (Adachi et al., ECS Transactions 11(4), 157, 2007).", "limits": "There is no silicon channel, gate metal or fixed charge, and the layer was put at the interface by hand. The potentials have no explicit long-range electrostatics. PET-MAD's energies favour large dipoles more than r²SCAN's do, so it probably exaggerates differences between layers. The slab's free faces can set its gap. The melt's height is fixed by an assumed volume for each oxide, which the added thickness mostly repeats.", "note": "This is one small glass. Its step scatters from glass to glass by 0.6 to 1.2 V, depending on the layer, so only the mean of many is a prediction. A state's shares are as the DFT code divides it among the atoms, and another division would give other shares.", "zero_of_the_shifts": "The blank only adds HfO₂ to HfO₂, which should shift nothing, yet its vacuum step lies 0.26 ± 0.05 V from that of the stack with no layer, for an unknown cause. So the zero of these shifts is unsure by about that much, and those from the blank were mostly more negative than the measured ones. This layer's mean shift is negative from the blank and positive from the stack with no layer, so the calculation doesn't show which way it moves a threshold.", "threshold_shift_of_all_cells_V": {"mean": -0.183, "standard_error": 0.07, "cells": 128, "mean_from_the_stack_with_no_layer": 0.082}, "r2SCAN": {"vacuum_step_hafnia_less_silica_eV": -2.671, "slab_gap_eV": 3.212, "highest_filled_state_shares": {"O": 0.94, "Si": 0.04, "Hf": 0.0, "Sc": 0.0, "Mg": 0.01}, "lowest_empty_state_shares": {"O": 0.38, "Si": 0.0, "Hf": 0.49, "Sc": 0.13, "Mg": 0.0}, "threshold_shift_V": 1.079, "largest_force_left_eV_per_angstrom": 0.074, "dopants": {"Mg": {"effective_coordination_number": 4.22, "oxygen_bond_angstrom": 2.043, "share_of_its_oxygens_on_Si": 0.8, "share_of_its_oxygens_on_Hf": 0.2}, "Sc": {"effective_coordination_number": 4.56, "oxygen_bond_angstrom": 2.051, "share_of_its_oxygens_on_Si": 0.58, "share_of_its_oxygens_on_Hf": 0.5}}, "Si_O_Si_bridges": 39, "oxygens_on_one_Si": 18, "O_O_bonds": 0}, "structure_from_the_learned_potentials": {"cell_angstrom": [10.5, 10.5, 28.0], "elements": "O O O Si O Si O Si O O O Si Si O Si O Si O O Si O O O Si Si O O O Si Si O Si O Si O Si O Si O Si O O Si O Si O O O O Si O O O O O O O O O O Si O Si O Si O O O O O Si O O O O O Hf O Hf Hf Hf Hf O O O O Hf O O Hf O O Hf O O Hf O O Hf O O O Hf O O O O Hf O Hf Hf O O O Hf O Hf O Hf O Hf O O Hf O O O O O O O O O O Hf Hf O Hf O Hf O O Hf O Sc O O Mg O Sc Sc Sc O O O O Mg O O O O Sc Sc", "tags": "0001011001011100000101101101110001101010100110110100101011000011010100011111211122112121222222122211211121212212221112121112222121121121221221121111111111111111111", "positions_angstrom": [[5.747, 2.725, 7.366], [1.735, 3.892, 5.397], [0.318, 4.396, 7.544], [6.376, 2.906, 8.865], [6.294, 5.914, 7.226], [5.111, 3.867, 11.48], [9.857, 5.376, 10.015], [0.259, 4.372, 5.917], [9.318, 0.576, 5.136], [7.998, 5.62, 11.813], [5.131, 6.697, 5.13], [9.845, 9.114, 11.156], [0.643, 4.999, 9.031], [3.485, 1.445, 13.821], [8.843, 1.992, 5.796], [10.344, 5.91, 5.513], [7.461, 5.685, 8.328], [9.013, 8.357, 5.776], [1.593, 8.544, 7.5], [6.89, 9.15, 10.89], [6.5, 4.325, 5.175], [5.721, 9.142, 9.684], [9.882, 0.17, 11.8], [5.953, 2.95, 5.777], [1.621, 8.025, 9.057], [6.512, 7.823, 11.804], [3.918, 0.04, 8.362], [1.385, 3.809, 9.822], [9.435, 4.939, 11.524], [4.354, 8.985, 8.766], [9.634, 3.344, 5.306], [9.035, 6.769, 5.978], [1.346, 0.962, 8.168], [2.781, 2.806, 13.332], [6.277, 3.076, 12.316], [6.416, 5.857, 5.597], [0.54, 8.7, 10.105], [2.049, 9.017, 6.017], [6.982, 1.617, 9.501], [10.226, 0.905, 8.199], [6.938, 6.478, 9.623], [4.352, 7.884, 7.469], [3.193, 3.701, 6.125], [1.443, 6.416, 8.959], [6.69, 6.334, 11.204], [0.735, 9.336, 5.16], [3.098, 8.406, 9.652], [5.392, 5.472, 11.644], [9.304, 1.963, 7.365], [0.233, 0.555, 15.762], [8.743, 6.346, 7.55], [9.842, 10.011, 7.472], [8.126, 1.841, 13.663], [4.4, 3.028, 5.212], [8.438, 8.922, 10.31], [3.531, 5.275, 6.606], [5.215, 3.511, 9.91], [3.703, 3.561, 12.207], [7.236, 1.981, 5.461], [2.794, 10.474, 6.125], [9.833, 9.723, 5.872], [7.792, 6.409, 5.022], [6.998, 3.018, 13.766], [1.578, 10.157, 15.928], [3.943, 6.858, 6.233], [9.872, 1.256, 9.699], [7.516, 4.09, 8.645], [9.845, 8.376, 12.619], [2.828, 7.73, 5.419], [3.059, 2.506, 7.248], [2.815, 0.906, 7.477], [7.156, 10.365, 11.941], [2.572, 0.234, 18.462], [4.36, 2.502, 17.035], [2.287, 5.467, 19.402], [0.591, 7.412, 17.362], [0.487, 5.489, 22.547], [7.405, 2.603, 17.304], [9.302, 3.666, 17.459], [0.683, 1.195, 18.87], [2.238, 8.153, 21.443], [7.486, 5.49, 22.547], [9.294, 2.261, 19.156], [5.602, 5.315, 18.469], [7.488, 6.742, 20.964], [5.749, 7.813, 19.274], [9.236, 8.153, 21.446], [5.753, 2.676, 19.363], [7.485, 4.018, 21.16], [5.734, 2.902, 21.45], [0.486, 9.268, 21.16], [9.235, 4.342, 22.975], [7.488, 0.237, 22.553], [7.484, 1.491, 20.972], [9.449, 9.995, 15.67], [0.486, 0.236, 22.554], [5.741, 9.59, 22.975], [2.236, 4.34, 22.977], [1.544, 4.858, 15.899], [2.178, 2.561, 19.334], [7.489, 9.27, 21.156], [10.15, 4.067, 15.525], [7.437, 6.366, 18.824], [3.309, 5.411, 16.92], [5.731, 1.534, 22.926], [9.105, 5.073, 19.045], [2.235, 6.782, 22.915], [0.455, 6.131, 18.975], [5.736, 6.785, 22.917], [3.985, 5.489, 22.546], [5.811, 4.015, 16.865], [3.983, 4.016, 21.157], [9.234, 9.588, 22.978], [9.238, 1.532, 22.926], [1.974, 9.002, 17.59], [9.114, 7.668, 19.137], [5.926, 9.154, 17.586], [2.234, 1.53, 22.928], [9.241, 8.536, 17.145], [5.734, 4.344, 22.971], [3.972, 1.686, 18.863], [7.767, 5.02, 16.974], [5.462, 0.226, 18.75], [2.234, 2.899, 21.452], [0.486, 6.741, 20.962], [3.987, 6.742, 20.962], [2.239, 9.587, 22.973], [9.238, 7.259, 15.371], [9.239, 6.783, 22.919], [7.318, 7.609, 17.127], [2.352, 8.017, 19.332], [0.486, 1.489, 20.97], [1.911, 6.54, 14.876], [3.904, 7.991, 17.162], [9.234, 2.901, 21.451], [3.831, 6.474, 18.843], [3.983, 1.49, 20.97], [5.739, 8.153, 21.443], [0.12, 1.73, 16.955], [3.988, 0.237, 22.553], [3.991, 9.269, 21.159], [10.34, 5.27, 12.835], [7.296, 1.326, 18.841], [0.486, 4.016, 21.16], [3.884, 6.677, 15.571], [7.788, 10.05, 17.931], [5.634, 5.641, 15.514], [0.06, 7.001, 13.843], [2.526, 3.695, 14.687], [0.643, 2.348, 10.796], [8.923, 10.442, 13.521], [4.624, 1.27, 15.367], [5.922, 2.801, 14.973], [10.494, 1.269, 14.345], [9.398, 3.264, 11.574], [0.142, 9.837, 18.24], [8.203, 1.34, 10.892], [0.65, 4.514, 17.722], [7.899, 4.312, 14.145], [1.317, 2.654, 12.645], [5.387, 10.047, 15.913], [9.932, 3.173, 13.719], [7.705, 6.021, 15.254]]}, "structure_after_r2SCAN": {"cell_angstrom": [10.5, 10.5, 28.0], "elements": "O O O Si O Si O Si O O O Si Si O Si O Si O O Si O O O Si Si O O O Si Si O Si O Si O Si O Si O Si O O Si O Si O O O O Si O O O O O O O O O O Si O Si O Si O O O O O Si O O O O O Hf O Hf Hf Hf Hf O O O O Hf O O Hf O O Hf O O Hf O O Hf O O O Hf O O O O Hf O Hf Hf O O O Hf O Hf O Hf O Hf O O Hf O O O O O O O O O O Hf Hf O Hf O Hf O O Hf O Sc O O Mg O Sc Sc Sc O O O O Mg O O O O Sc Sc", "tags": "0001011001011100000101101101110001101010100110110100101011000011010100011111211122112121222222122211211121212212221112121112222121121121221221121111111111111111111", "positions_angstrom": [[5.747, 2.725, 7.366], [1.735, 3.892, 5.397], [0.318, 4.396, 7.544], [6.426, 2.86, 8.836], [6.294, 5.914, 7.226], [5.12, 3.64, 11.399], [9.937, 5.322, 10.015], [0.259, 4.372, 5.917], [9.318, 0.576, 5.136], [8.06, 5.46, 11.8], [5.131, 6.697, 5.13], [9.774, 8.84, 11.019], [0.706, 4.97, 9.011], [3.485, 1.096, 13.652], [8.843, 1.992, 5.796], [10.344, 5.91, 5.513], [7.461, 5.685, 8.328], [9.013, 8.357, 5.776], [1.593, 8.544, 7.5], [6.837, 8.914, 10.848], [6.5, 4.325, 5.175], [5.682, 9.034, 9.67], [9.785, -0.137, 11.634], [5.953, 2.95, 5.777], [1.644, 7.953, 9.012], [6.449, 7.615, 11.811], [3.918, 0.04, 8.362], [1.502, 3.796, 9.765], [9.5, 4.763, 11.484], [4.326, 8.967, 8.75], [9.634, 3.344, 5.306], [9.035, 6.769, 5.978], [1.346, 0.962, 8.168], [2.797, 2.47, 13.187], [6.276, 2.738, 12.12], [6.416, 5.857, 5.597], [0.489, 8.524, 10.002], [2.049, 9.017, 6.017], [7.06, 1.577, 9.461], [10.226, 0.905, 8.199], [6.898, 6.382, 9.653], [4.352, 7.884, 7.469], [3.193, 3.701, 6.125], [1.542, 6.35, 8.897], [6.71, 6.133, 11.226], [0.735, 9.336, 5.16], [3.076, 8.403, 9.649], [5.458, 5.214, 11.7], [9.304, 1.963, 7.365], [0.257, -0.071, 15.49], [8.743, 6.346, 7.55], [9.842, 10.011, 7.472], [8.234, 1.485, 13.276], [4.4, 3.028, 5.212], [8.351, 8.632, 10.221], [3.531, 5.275, 6.606], [5.194, 3.405, 9.82], [3.716, 3.286, 12.11], [7.236, 1.981, 5.461], [2.794, 10.474, 6.125], [9.833, 9.723, 5.872], [7.792, 6.409, 5.022], [7.059, 2.581, 13.514], [1.557, 9.456, 15.619], [3.943, 6.858, 6.233], [9.872, 1.198, 9.695], [7.516, 4.09, 8.645], [9.79, 8.087, 12.482], [2.828, 7.73, 5.419], [3.059, 2.506, 7.248], [2.815, 0.906, 7.477], [7.116, 10.111, 11.896], [2.64, -0.548, 18.105], [4.457, 1.77, 16.744], [2.363, 4.676, 19.165], [0.65, 6.594, 17.01], [0.52, 4.66, 22.258], [7.496, 1.887, 17.033], [9.381, 2.975, 17.224], [0.743, 0.409, 18.589], [2.271, 7.325, 21.153], [7.519, 4.661, 22.258], [9.341, 1.494, 18.913], [5.628, 4.558, 18.21], [7.521, 5.914, 20.674], [5.791, 7.049, 18.993], [9.269, 7.324, 21.156], [5.796, 1.901, 19.075], [7.518, 3.19, 20.87], [5.767, 2.074, 21.16], [0.519, 8.44, 20.87], [9.268, 3.513, 22.685], [7.521, -0.591, 22.264], [7.517, 0.663, 20.682], [9.446, 9.414, 15.43], [0.52, -0.592, 22.264], [5.774, 8.762, 22.685], [2.27, 3.511, 22.688], [1.403, 4.548, 15.662], [2.226, 1.752, 19.055], [7.522, 8.442, 20.867], [10.125, 3.509, 15.322], [7.484, 5.629, 18.53], [3.222, 4.89, 16.658], [5.764, 0.706, 22.636], [9.174, 4.347, 18.8], [2.268, 5.954, 22.626], [0.56, 5.406, 18.698], [5.769, 5.956, 22.628], [4.018, 4.661, 22.256], [5.922, 3.294, 16.611], [4.016, 3.188, 20.868], [9.267, 8.76, 22.688], [9.271, 0.704, 22.636], [2.037, 8.234, 17.211], [9.146, 6.939, 18.848], [5.925, 8.428, 17.296], [2.267, 0.701, 22.639], [9.262, 7.89, 16.886], [5.767, 3.515, 22.682], [4.023, 0.91, 18.549], [7.817, 4.337, 16.751], [5.512, -0.533, 18.493], [2.267, 2.071, 21.163], [0.519, 5.913, 20.673], [4.02, 5.914, 20.672], [2.272, 8.759, 22.683], [9.289, 6.708, 15.152], [9.272, 5.954, 22.63], [7.335, 6.902, 16.834], [2.316, 7.21, 18.997], [0.519, 0.661, 20.681], [1.997, 6.238, 14.657], [4.003, 7.352, 16.88], [9.267, 2.073, 21.162], [3.864, 5.708, 18.538], [4.016, 0.662, 20.681], [5.772, 7.325, 21.154], [0.176, 1.043, 16.733], [4.022, -0.592, 22.263], [4.024, 8.441, 20.869], [10.434, 5.004, 12.785], [7.358, 0.588, 18.55], [0.519, 3.188, 20.871], [3.943, 6.041, 15.257], [7.824, 9.327, 17.648], [5.667, 4.954, 15.32], [0.15, 6.754, 13.656], [2.459, 3.4, 14.481], [0.787, 2.247, 10.579], [8.892, 10.008, 13.336], [4.733, 0.635, 15.047], [6.051, 2.168, 14.722], [10.501, 0.743, 14.137], [9.484, 3.105, 11.438], [0.218, 9.055, 17.946], [8.211, 1.18, 10.9], [0.731, 3.815, 17.462], [7.928, 3.863, 13.933], [1.357, 2.246, 12.466], [5.44, 9.384, 15.637], [10.006, 2.701, 13.492], [7.731, 5.474, 15.079]]}, "run_times": ["melt and quench of 2 cells with the learned potential PET-MAD, 64 runs (163 atoms): 2,967 to 6,470 s each on 4 vCPUs (AMD EPYC, Intel Xeon).", "r²SCAN relaxation, 128 runs (163 atoms): 99 to 826 s each on 16 vCPUs (AMD EPYC, Intel Xeon).", "HSE06 single point, 4 runs (163 atoms): 669 to 952 s each on 16 vCPUs (Intel Xeon)."]}